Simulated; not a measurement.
{"formula": "Cu2ZnSnTe2Se2", "space_group": "Fmm2", "property": "lattice thermal conductivity", "of": {"temperature_K": 300}, "method": {"name": "the phonons' Boltzmann equation with three-phonon, four-phonon and isotope scattering but none by electrons, and wave-like tunnelling between branches, on forces from r²SCAN+rVV10", "program": "The DFT code, phono3py 4.13 and FourPhonon 1.3, with our own scripts for the force constants", "known_error": "In our test of r²SCAN near 300 K on 44 crystals that are bonded in three dimensions, it lay typically 13% above single crystals' measured values and 50% above polycrystals', and one in ten was off by a factor of 2. None of those was a metal or a magnet, or held hydrogen."}, "notes": ["Te and Se are ordered here on sites with like surroundings, over which a real sample may mix them at random. The conductivity is the ordered model's. Scattering by disorder is left out, so the disordered alloy's may be several times lower, above all where it mixes unlike masses.", "The conductivity is a mean over directions, for the perfect lattice as it is at 0 K, whether or not that survives to this temperature.", "The force constants were fitted to the forces in 178 randomly displaced supercells, without the long-range forces of Born charges, which need a gap.", "The strongest bonds set the cubic forces' share, which says little of a loosely held atom.", "The carriers' medians are weighted by the heat that each mode carries, and that of the free path needn't be the product of the other two. These medians follow whichever modes still carry the heat, so more scattering can raise them.", "Branches are counted from the lowest at each wavevector.", "The phonons' mesh has 1,260 wavevectors, and a listed mode's share of the heat is that of all its equivalent wavevectors together. The modes nearest Γ also stand for the longer waves that the mesh misses, so their shares, and those of the lowest frequencies, depend on the mesh. The four-phonon rates are sampled at random, so the lifetime and share of a mode that is scattered mostly that way can be far off.", "Tunnelling between branches is in the conductivity, and is left out of the shares of the heat and of the medians.", "The heat capacity and the diffusivity too are the vibrations' alone.", "The supercells' electrons are smeared by 0.2 eV, which weakens any anomaly that comes from the Fermi surface.", "Wavevectors q are in the reciprocal axes of the conventional cell.", "The values leave out spin–orbit coupling.", "The remaining notes are on the crystal's structure and ground state.", "r²SCAN+rVV10 puts Cu's and Ag's filled d levels too high, so such a compound's gap is typically 0.6 to 1.1 eV too narrow, and can close."], "values": {"conductivity_W_per_m_K": 6.9, "conductivity_by_axis_W_per_m_K": {"a": 7.3, "b": 7.3, "c": 6.0}, "isotopically_pure_conductivity_W_per_m_K": 7.0, "conductivity_in_100_nm_grains_W_per_m_K": 3.3, "conductivity_by_axis_within_one_100_nm_grain_W_per_m_K": {"a": 3.8, "b": 3.6, "c": 2.7}, "frequency_below_which_heat_is_carried_in_100_nm_grains_cm-1": {"50%": 45, "90%": 89}, "percent_of_heat_by_the_lowest_three_branches_in_100_nm_grains": 63, "lattice_thermal_diffusivity_mm2_per_s": 4.4, "isochoric_heat_capacity_MJ_per_m3_K": 1.57, "heat_carriers": {"median_free_path_nm": 120, "median_speed_km_per_s": 2.0, "median_lifetime_ps": 56, "percent_of_heat_capacity_that_carries_half_the_heat": 0.78}, "frequency_below_which_heat_is_carried_cm-1": {"50%": 33, "90%": 71}, "percent_of_heat_by_frequency_cm-1": {"0 to 20": 20, "20 to 30": 26, "30 to 40": 19, "40 to 50": 13, "50 to 60": 7, "60 to 70": 5, "70 to 80": 3, "80 to 90": 3, "over 90": 5}, "percent_of_heat_by_branch": {"1": 29, "2": 27, "3": 24, "4": 2, "5": 2, "6": 3, "7 to 24": 13}, "modes_that_carry_the_most_heat": [{"branch": 3, "at": "q = (0, 0, 1/5)", "equivalent_wavevectors": 2, "frequency_cm-1": 21, "speed_km_per_s": 3.6, "lifetime_ps": 210, "percent_of_heat": 2.7}, {"branch": 3, "at": "q = (1/9, 1/7, 0)", "equivalent_wavevectors": 4, "frequency_cm-1": 27, "speed_km_per_s": 3.7, "lifetime_ps": 120, "percent_of_heat": 2.5}, {"branch": 3, "at": "q = (1/9, 0, 1/5)", "equivalent_wavevectors": 4, "frequency_cm-1": 29, "speed_km_per_s": 4.0, "lifetime_ps": 98, "percent_of_heat": 2.4}, {"branch": 3, "at": "q = (0, 1/7, 0)", "equivalent_wavevectors": 2, "frequency_cm-1": 23, "speed_km_per_s": 4.0, "lifetime_ps": 150, "percent_of_heat": 2.3}, {"branch": 3, "at": "q = (1/9, 1/7, 1/5)", "equivalent_wavevectors": 8, "frequency_cm-1": 36, "speed_km_per_s": 3.7, "lifetime_ps": 56, "percent_of_heat": 2.2}, {"branch": 3, "at": "q = (0, 1/7, 1/5)", "equivalent_wavevectors": 4, "frequency_cm-1": 33, "speed_km_per_s": 4.0, "lifetime_ps": 82, "percent_of_heat": 2.2}, {"branch": 3, "at": "q = (1/9, 0, 0)", "equivalent_wavevectors": 2, "frequency_cm-1": 18, "speed_km_per_s": 3.9, "lifetime_ps": 190, "percent_of_heat": 2.0}, {"branch": 1, "at": "q = (1/9, 1/7, 1/5)", "equivalent_wavevectors": 8, "frequency_cm-1": 15, "speed_km_per_s": 1.7, "lifetime_ps": 210, "percent_of_heat": 1.7}], "heat_capacity_weighted_anharmonic_linewidth_percent_of_frequency": 2.0, "cubic_forces_at_classical_thermal_displacements_percent_of_harmonic": 22, "four_phonon_percent_of_heat_carrying_phonons_scattering": 16, "tunnelling_percent_of_conductivity": 2}, "structure": {"cell": {"a": 8.273, "b": 8.376, "c": 11.742}, "sites": [["Cu", "8b", 0.25, 0.25, 0], ["Zn", "4a", 0, 0, 0.2274], ["Sn", "4a", 0, 0, 0.7329], ["Te", "8c", 0, 0.2368, 0.3743], ["Se", "8d", 0.2429, 0, 0.1029]], "relaxed_in": "r²SCAN+rVV10", "starting_structure": "a calculated one from the Open Quantum Materials Database"}, "ground_state": {"method": "r²SCAN+rVV10", "program": "dft", "energy_above_hull_meV_per_atom": 46, "magnetic_order": "none"}, "notes_on_the_results": {"notes": ["In r²SCAN+rVV10 the crystal has no gap, or one of under 0.1 eV. Heat that electrons carry, which is most of a good metal's, is left out, and so is their scattering of phonons. In our test, InAs, InSb and black phosphorus, whose calculated gaps are under 0.1 eV, came within 13% of their measured conductivities. Cu, TiC and θ-TaN came within 15% of the lattice's part in published calculations that have that scattering, but W was 4 times as high. Al was about 2 to 3.5 times as high as published even without it. TiN, HfN, TaC and NbC, which were checked for their high values, were 4 to 9 times as high as published lattice parts.", "The conductivity would be 19% higher without four-phonon scattering, and 1% lower in the relaxation-time approximation.", "Our own correction for the longest sound waves, which phono3py's mesh samples poorly, gives 13% of the conductivity.", "The grains' walls are taken to scatter every phonon. The conductivity in grains includes 0.13 W/(m K) of tunnelling, which was calculated again with the walls' scattering added to the modes' widths. The values by axis within one grain include tunnelling.", "By the fitted force constants, the lowest optical mode at Γ is 51 cm⁻¹, moving the atoms mostly along a, with 27% of its kinetic energy on Te, 21% on Cu, 20% on Sn, 18% on Se and 15% on Zn; and the lowest mode of the waves that double the cell, at the zone-boundary point q = (1, 0, 0), is 34 cm⁻¹, moving the atoms mostly along a, with 63% of its kinetic energy on Te and 37% on Cu. Under 40 cm⁻¹ the fit can be off by tens of cm⁻¹, and can hide a weak instability. A mode can be low because its atoms are heavy, so these shares needn't show which atom is held most loosely.", "A separate calculation of its harmonic spectrum, by frozen waves, found no imaginary mode at its own wavevectors."]}, "run_times": {"this_property": ["Drawing of randomly displaced supercells: 2 s on 4 vCPUs (AMD EPYC).", "r²SCAN+rVV10 single point, 182 runs: from 19 s (24 atoms, 36 k-points) to 87 s (40 atoms, 60 k-points) on 16 vCPUs (AMD EPYC), summing to 1.7 h.", "phono3py and FourPhonon, phonon Boltzmann transport with three-phonon scattering and randomly sampled four-phonon processes, after a fit of force constants to given forces (8 atoms, 1,260 three-phonon q-points): 4.5 min on 16 vCPUs (AMD EPYC).", "Together these used 29 vCPU-hours."]}}